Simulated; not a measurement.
{"formula": "MnAl2Se2S2", "space_group": "C2", "property": "infrared spectrum", "method": {"name": "r²SCAN, from the harmonic vibrations at Γ and the Born charges, with those charges from Berry phases, and with the electronic permittivity in HSE06", "program": "dft", "known_error": "In our tests of r²SCAN on 200 measured infrared and Raman lines of 41 crystals, half of the frequencies were within 1.6% and nine in ten within 7%, soft ones worst, but no intensity was compared with a measurement; none of those tests was on a magnet."}, "notes": ["In our tests HSE06's electronic permittivity was 5% below the measured one in MnO, and 7 to 25% below PBEsol+U's in four oxides.", "By symmetry, the optical modes are 8A + 10B, seen in both Raman and infrared spectra.", "Only a few kinds of bond are examined in naming a mode's motion, so it may also stretch others.", "The magnetic order has less symmetry than the atoms, and the modes are averaged over its domains, so any splitting that it causes is left out.", "The lines are at their harmonic, transverse frequencies. Stability away from Γ wasn't calculated. Intensities are areas, averaged over directions and for a mole of the formula as it's written. A relative one has the largest as 100. Brackets give the direction of the field that is absorbed. Only the main shares of the kinetic energy are given.", "The remaining notes are on the crystal's structure and ground state.", "r²SCAN can choose the wrong magnetic order, or give one to a crystal that really has none."], "caution": "The crystal's structure or ground state is in some doubt; see the notes after the results.", "structure": {"cell": {"a": 7.838, "b": 10.487, "c": 5.538, "beta": 133.85}, "sites": [["Mn", "2a", 0, 0, 0], ["Al", "2a", 0, 0.5057, 0], ["Al", "2b", 0, 0.2635, 0.5], ["Se", "4c", 0.2343, 0.6416, 0.4818], ["S", "4c", 0.2249, 0.3796, 0.9786]], "relaxed_in": "r²SCAN", "starting_structure": "a calculated one from the Open Quantum Materials Database"}, "values": {"infrared_active_lines": 18, "strongest_line_cm-1": 418, "its_intensity_km_per_mol": 616, "total_intensity_km_per_mol": 2587, "highest_polar_longitudinal_frequency_cm-1": 472, "lines": [{"frequency_cm-1": 83, "symmetry": "B (⊥ b)", "relative_intensity": 0, "raman_active": true, "kinetic_energy": "Se 56%, Mn 26%"}, {"frequency_cm-1": 108, "symmetry": "B (⊥ b)", "relative_intensity": 2, "raman_active": true, "kinetic_energy": "S 40%, Mn 30%, Se 24%"}, {"frequency_cm-1": 113, "symmetry": "A (∥ b)", "relative_intensity": 0, "raman_active": true, "kinetic_energy": "Mn 42%, Se 36%"}, {"frequency_cm-1": 137, "symmetry": "A (∥ b)", "relative_intensity": 3, "raman_active": true, "kinetic_energy": "Se 87%"}, {"frequency_cm-1": 144, "symmetry": "B (⊥ b)", "relative_intensity": 2, "raman_active": true, "kinetic_energy": "Se 46%, S 26%, Al 21%"}, {"frequency_cm-1": 171, "symmetry": "B (⊥ b)", "relative_intensity": 0, "raman_active": true, "kinetic_energy": "S 43%, Al 36%, Mn 16%"}, {"frequency_cm-1": 193, "symmetry": "A (∥ b)", "relative_intensity": 1, "raman_active": true, "kinetic_energy": "S 55%, Se 33%"}, {"frequency_cm-1": 210, "symmetry": "A (∥ b)", "relative_intensity": 12, "raman_active": true, "kinetic_energy": "Se 43%, S 36%, Mn 17%"}, {"frequency_cm-1": 212, "symmetry": "B (⊥ b)", "relative_intensity": 19, "raman_active": true, "kinetic_energy": "Mn 52%, Se 37%"}, {"frequency_cm-1": 268, "symmetry": "A (∥ b)", "relative_intensity": 13, "raman_active": true, "kinetic_energy": "Se 49%, S 27%, Al 24%", "motion": "stretches Al–Se"}, {"frequency_cm-1": 274, "symmetry": "B (⊥ b)", "relative_intensity": 19, "raman_active": true, "kinetic_energy": "S 55%, Mn 37%"}, {"frequency_cm-1": 301, "symmetry": "A (∥ b)", "relative_intensity": 12, "raman_active": true, "kinetic_energy": "S 75%"}, {"frequency_cm-1": 343, "symmetry": "B (⊥ b)", "relative_intensity": 58, "raman_active": true, "kinetic_energy": "Al 79%, Se 20%", "motion": "stretches Al–Se"}, {"frequency_cm-1": 377, "symmetry": "B (⊥ b)", "relative_intensity": 19, "raman_active": true, "kinetic_energy": "Al 85%", "motion": "stretches Al–Se"}, {"frequency_cm-1": 385, "symmetry": "A (∥ b)", "relative_intensity": 55, "raman_active": true, "kinetic_energy": "Al 59%, S 39%", "motion": "stretches Al–S"}, {"frequency_cm-1": 408, "symmetry": "A (∥ b)", "relative_intensity": 46, "raman_active": true, "kinetic_energy": "Al 58%, S 40%", "motion": "stretches Al–S"}, {"frequency_cm-1": 418, "symmetry": "B (⊥ b)", "relative_intensity": 100, "raman_active": true, "kinetic_energy": "Al 59%, S 41%", "motion": "stretches Al–S"}, {"frequency_cm-1": 431, "symmetry": "B (⊥ b)", "relative_intensity": 58, "raman_active": true, "kinetic_energy": "Al 63%, S 37%", "motion": "stretches Al–S"}]}, "ground_state": {"method": "r²SCAN", "program": "dft", "energy_above_hull_meV_per_atom": 5, "magnetic_order": "antiferromagnetic"}, "notes_on_the_results": {"notes": ["The Born charges, as means over directions and each element's atoms, are 1.93 for Mn, 2.56 for Al, −1.64 for Se and −1.89 for S. A line's dipole needn't follow from the mean Born charges, since their principal values run from −2.13 to −0.87 for Se and from −2.46 to −1.10 for S.", "The remaining notes are on the crystal's structure and ground state.", "Without a U, the gap in r²SCAN of a compound with moments on an open d shell can be several times too narrow."]}, "run_times": {"this_property": ["r²SCAN finite-difference Γ-point phonons with their ground state (14 atoms, 60 k-points, spin-polarised): 7.5 min on 16 vCPUs (AMD EPYC).", "r²SCAN single point with Berry-phase polarisation, 43 runs (14 atoms, 90 k-points, spin-polarised): 14 to 37 s each on 16 vCPUs (AMD EPYC), summing to 18 min.", "HSE06 single point (14 atoms, 18 k-points, spin-polarised): 29 s on 16 vCPUs (AMD EPYC).", "HSE06 DFPT permittivity and Born charges with their ground state (14 atoms, 18 k-points, further k-points of its own for the field's response, spin-polarised): 4.9 min on 32 vCPUs (AMD EPYC).", "Together these used 9.6 vCPU-hours."]}}